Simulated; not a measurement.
{"formula": "LaCu2Al2", "space_group": "I4/mmm", "property": "plasma frequency and Fermi velocity", "method": {"name": "r²SCAN", "program": "The DFT code and BoltzTraP2 26.3.1", "known_error": "In our tests on 28 metals, its plasma frequencies missed the measured ones by 13% in the median and were mostly too high, most of all in the magnets Fe and FeSn, at 1.7 and 2.6 times the measured."}, "notes": ["BoltzTraP2 interpolated the bands from 525 irreducible k-points. The sums over the Fermi surface are at 300 K, without spin–orbit coupling. The plasma frequency is Drude's, unscreened. All electrons are taken to have one mean free path λ, which isn't calculated. Correlations that make electrons heavier are left out."], "values": {"plasma_frequency_eV": 5.16, "rms_fermi_velocity_1e5_m_per_s": 5.78, "resistivity_times_mean_free_path_1e-16_ohm_m2": 11.3, "lowest_plasma_frequency_eV": 4.14, "highest_plasma_frequency_eV": 5.6, "resistivity_times_mean_free_path_along_best_axis_1e-16_ohm_m2": 9.6, "resistivity_times_mean_free_path_along_worst_axis_1e-16_ohm_m2": 17.8}, "structure": {"cell": {"a": 4.142, "c": 10.865}, "sites": [["La", "2a", 0, 0, 0], ["Cu", "4e", 0, 0, 0.3819], ["Al", "4d", 0, 0.5, 0.25]], "relaxed_in": "r²SCAN", "starting_structure": "a calculated one from the Alexandria database"}, "ground_state": {"method": "r²SCAN", "program": "dft", "energy_above_hull_meV_per_atom": 19, "magnetic_order": "none"}, "notes_on_the_results": {"notes": ["The plasma frequency is 5.60 eV in the ab plane and 4.14 along c, with a root mean square of 5.16. On their own k-mesh, these sums have 0.57 states per eV and atom at the Fermi level.", "The resistivity times λ is 9.60 × 10⁻¹⁶ Ω m² in the ab plane and 17.8 along c, with a harmonic mean of 11.3."]}, "run_times": {"this_property": ["r²SCAN single point with band energies, 4 runs (5 atoms, 512 k-points): from 8 s (bands at 89 k-points) to 14 s (bands at 320 k-points) on 4 vCPUs (AMD EPYC), summing to 45 s.", "r²SCAN single point with band energies (5 atoms, 512 k-points, bands at 525 k-points): 6 s on 16 vCPUs (AMD EPYC).", "BoltzTraP2, band interpolation and Boltzmann transport, 3 runs (5 atoms, 5 bands): from 8 s (89 irreducible k-points) to 10 s (210 irreducible k-points) on 4 vCPUs (AMD EPYC), summing to 27 s.", "Together these used 6.4 vCPU-minutes."]}}